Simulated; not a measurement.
{"formula": "ZrFe2", "space_group": "Fd-3m", "property": "relaxed structure and ground state", "method": {"name": "RPBE", "program": "dft", "in_general": "The crystal is relaxed with density functional theory in a plane-wave PAW code, using RPBE, a GGA functional, with spin. DFT starts from a learned potential's guess (PET-MAD or PET-OMat) where that lies near the starting structure, and from the starting structure too where the guess goes far. A few collinear magnetic orders are tried wherever a moment survives, and the relaxation keeps the starting symmetry unless such an order lowers it. All this is at 0 K, for perfectly ordered crystals, without zero-point energy, spin–orbit coupling, a Hubbard U or long-range dispersion forces."}, "structure": {"origin_choice": 2, "cell": {"a": 7.102}, "sites": [["Zr", "8a", 0.125, 0.125, 0.125], ["Fe", "16d", 0.5, 0.5, 0.5]], "relaxed_in": "RPBE", "starting_structure": "a measured one from the Crystallography Open Database", "before_relaxation": {"space_group": "Fd-3m", "origin_choice": 2, "cell": {"a": 7.087}, "sites": [["Zr", "8a", 0.125, 0.125, 0.125], ["Fe", "16d", 0.5, 0.5, 0.5]]}}, "values": {"volume_Å3_per_atom": 14.93, "density_g_per_cm3": 7.52, "formation_energy_eV_per_atom": -0.283, "band_gap_eV": 0.0, "magnetic_order": "ferromagnetic", "net_spin_moment_μB_per_formula_unit": 3.2, "largest_atomic_spin_moment_μB": 2.05}, "measured": ["Measured at an unlisted temperature: a = 7.087 Å (Brückner et al., Physica Status Solidi 23, 475, 1967; COD 1523305). The relaxed volume is 0.6% larger."], "notes_on_the_results": {"notes": ["Relaxed ZrFe₂: space group Fd-3m, 6 atoms in the primitive cell, 14.93 Å³ per atom, 7.52 g/cm³", "Neighbours: Zr has 12 Fe at 2.94 Å and 4 Zr at 3.08 Å. Fe has 6 Fe at 2.51 Å and 6 Zr at 2.94 Å [icosahedron].", "Formation energy: −0.283 eV per atom, from hcp Zr (space group P6_3/mmc) and ferromagnetic bcc Fe (space group Im-3m).", "Magnetism: ferromagnetic, with a net moment of 3.20 μB per formula unit (μ₀M = 0.833 T). The moments within atomic spheres, whose radii are about 0.4 of each atom's shortest bond and so grow with it, are Zr −0.49, Fe 2.05 μB. The opposed moments on Zr are too small to count in the order's name, and over 0.5 μB they would make it ferrimagnetic.", "This is the lowest state found from 12 collinear starts. On the structure relaxed from parallel spins, rougher runs with fewer k-points give the states these energies in meV per Fe, by the share of Fe–Fe pairs that are opposed: parallel, 0; 1/4 at 2.51 Å and half at 4.35 Å, +93; 1/3 at 2.51 Å and 2/3 at 4.35 Å, +149; 2/3 at 2.51 Å and 2/3 at 4.35 Å (1.3 μB on Fe), +197. With each relaxed and with the full k-points, the best other state lies 88 meV per Fe higher. The list leaves out further states, from +228 up.", "Band gap (RPBE): none, so it is a metal. The density of states at the Fermi level, averaged over about 0.1 eV, is 0.69 per eV per atom. Its spin polarisation is 4%, in favour of the minority spin."]}, "run_times": {"this_calculation": ["RPBE single point, 7 runs (spin-polarised): from 7 s (6 atoms, 5×5×5 k-mesh) to 26 s (12 atoms, 216 k-points, light settings) on 4 vCPUs (AMD EPYC), summing to 87 s.", "RPBE relaxation (6 atoms, 432 k-points, spin-polarised, 5 steps): 18 s on 4 vCPUs (AMD EPYC).", "RPBE relaxation (12 atoms, 256 k-points, spin-polarised, 5 steps): 26 s on 16 vCPUs (Intel Xeon).", "RPBE single point, 12 runs: from 3 s (6 atoms, 7×7×7 k-mesh, light settings) to 45 s (12 atoms, 256 k-points, spin-polarised, light settings) on 4 vCPUs (AMD EPYC), summing to 4.4 min.", "RPBE single point with band energies (6 atoms, 1,024 k-points, bands at 96 k-points, spin-polarised): 22 s on 4 vCPUs (AMD EPYC).", "Together these used 33 vCPU-minutes."]}}